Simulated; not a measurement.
{"formula": "Cs5AsP4S12", "space_group": "P4_2/m", "property": "Bader charges", "method": {"name": "r²SCAN+rVV10, with Bader's analysis of the density", "program": "our DFT code", "known_error": "In our tests on over 100 crystals, our DFT code's and VASP's mean charges of an element differed by 0.01 e in the median, and by about 0.3 e at most, in perchlorates, where our DFT code's match a calculation with all the electrons."}, "notes": ["Sites are numbered by element in the order of the structure's list, and are given only where an element's atoms differ by 0.05 e or more.", "A Bader charge is not an oxidation state: in a salt it's usually smaller, and in an alloy it also counts how the atoms share the space.", "Our own script averages the atoms' charges, and gives any maximum of the density on a bond between two like atoms of a non-metal or metalloid to those atoms.", "The remaining notes are on the crystal's structure and ground state.", "The gap in r²SCAN+rVV10 is typically 20 to 30% too narrow, by our tests."], "structure": {"cell": {"a": 13.376, "c": 7.29}, "sites": [["Cs", "2a", 0, 0, 0], ["Cs", "4j", 0.3188, 0.3344, 0], ["Cs", "4j", 0.3255, 0.9623, 0], ["As", "2c", 0, 0.5, 0], ["P", "4j", 0.1113, 0.7444, 0], ["P", "4j", 0.2032, 0.6033, 0], ["S", "4j", 0.0324, 0.3105, 0], ["S", "4j", 0.3483, 0.6279, 0], ["S", "8k", 0.1447, 0.8169, 0.233], ["S", "8k", 0.1488, 0.5273, 0.225]], "relaxed_in": "r²SCAN+rVV10", "starting_structure": "a measured one from the Crystallography Open Database"}, "values": {"mean_charges_e": {"Cs": 0.83, "As": 0.93, "P": 1.41, "S": -0.9}, "charges_of_unlike_sites_e": {"S1": -0.8, "S2": -1.01, "S3": -0.97, "S4": -0.81}, "mean_basin_volumes_Å3": {"Cs": 37.4, "As": 15.7, "P": 10.7, "S": 32.6}}, "ground_state": {"method": "r²SCAN+rVV10", "program": "our DFT code", "energy_above_hull_meV_per_atom": 0, "magnetic_order": "none"}, "notes_on_the_results": {"notes": ["The basins leave out 2% of the cell, where the density is under 0.001 electrons per bohr³."]}, "run_times": {"this_property": ["Our DFT code, r²SCAN+rVV10 single point with Bader charges (44 atoms, 45 k-points): 39 s on 16 vCPUs (AMD EPYC)."]}}